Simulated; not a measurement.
{"material": "amorphous Hf₅₃Zr₄₇ oxide", "family": "amorphous high-κ oxides", "design": {"base": "Hf", "second": "Zr", "second_percent": 47, "third": null, "third_percent": 0, "fourth": null, "fourth_percent": 0, "nitrogen": 0}, "nominal_atomic_percent": {"Hf": 17.67, "O": 66.67, "Zr": 15.67}, "method": "One cell of this glass, which learned potentials quenched from the melt and DFT then relaxed. One cell's values scatter about the glass's. Springs kept the hot anions from pairing. So fast a quench leaves more disorder than a real glass has, and the composition may really crystallise or unmix. VASP then calculated the cells in r²SCAN+rVV10 at one k-point, without spin. A cell counts as relaxed if no force is over 0.15 eV/Å. A learned potential proposes how the ions follow a strain or a field, and directions in which it slides are pinned. That can leave one cell's modulus a fifth too high. The moduli are Voigt's averages, an upper bound. Neighbours are counted within 1.32 times the cation's usual distance to its three nearest anions, and their means are over the cations. The mean bond length averages each kind of bond's median. The formation energy is from the elements' crystals and molecules, whose runs had their own cutoff and k-meshes, with no correction. The electrons' responses are plain r²SCAN's. The spectrum is of independent electrons on a finer mesh, with the empty bands raised by HSE06's shift. Tauc's line is fitted where α is 30,000 to 200,000 per cm, and no gap is given where it ends well below the cells' lowest transitions. The index is at 633 nm, from ε∞ in a finite field, with that spectrum's dispersion.", "check_against_measurements": {"summary": "Against measurements on dense films and bulk glasses of oxides and oxynitrides, this method's mean error, and its root-mean-square error in a change, were: density 1% low and 5% (45 cases); Young's modulus 18% low and 21% (29 cases); index 1% high and 3% (34 cases); dielectric constant κ 3% low and 37% (76 cases); Tauc gap 13% low and 23% (31 cases, and 1 with no value). Over amorphous materials of all sorts, they were 1% high and 2% for 50 bond lengths, and 1% high and 13% for 53 coordination numbers. No formation energy or thermal conductivity was compared.", "properties": {"density": {"bar": "met", "least_change_taken_as_resolved": "12%"}, "Young's modulus": {"bar": "missed, with an error in a change of 21% (23% among films), against a bar of 11% and 64% for predicting no change", "least_change_taken_as_resolved": "26%"}, "refractive index": {"bar": "missed, with an error in a change of 4.1% among films, against a bar of 3.5% and 19% for predicting no change", "least_change_taken_as_resolved": "7%"}, "dielectric constant κ": {"bar": "missed, with an error in a change of 37% (45% among films), against a bar of 15% and 90% for predicting no change", "least_change_taken_as_resolved": "57%"}, "Tauc gap": {"bar": "missed, with an error in a change of 23%, against a bar of 9% and 39% for predicting no change", "least_change_taken_as_resolved": "26%"}, "mean bond length": {"bar": "missed, with an error in a change of 2.7% among films, against a bar of 2% and 22% for predicting no change", "least_change_taken_as_resolved": "4%"}, "mean coordination number": {"bar": "missed, with an error in a change of 13% (15% among films), against a bar of 10% and 69% for predicting no change", "least_change_taken_as_resolved": "17%"}}}, "known_limit": "In the comparison with measurements, five of nine films with much La or Zr had a calculated κ of 1.6 to 1.8 times the measured one, though two of LaLuO₃ had a third too little. So a rise in κ that comes from adding either may not be real.", "atoms_in_the_cell": {"Hf": 18, "O": 68, "Zr": 16}, "density_g_per_cm3": 7.432, "youngs_modulus_gpa": 147.447, "mean_coordination": 6.441, "mean_bond_length_angstrom": 2.115, "formation_energy_ev_per_atom": -3.691, "bulk_modulus_gpa": 143.306, "shear_modulus_gpa": 55.493, "failures": [], "structure_from_the_learned_potential": {"cubic_cell_side_angstrom": 10.899, "positions_angstrom": {"Hf": [[1.354, 6.152, 7.658], [5.147, 7.193, 4.519], [3.154, 8.623, 10.321], [0.572, 1.533, 5.465], [10.608, 9.984, 2.721], [8.946, 7.257, 2.781], [0.37, 6.802, 0.372], [10.826, 9.726, 7.497], [3.013, 10.728, 7.269], [9.171, 3.492, 6.799], [9.029, 3.645, 1.245], [3.371, 5.256, 9.95], [5.836, 1.728, 1.839], [9.644, 6.459, 5.703], [7.959, 0.094, 0.081], [6.51, 3.013, 9.501], [5.356, 7.877, 8.264], [8.811, 9.531, 5.135]], "O": [[7.288, 6.99, 1.728], [1.008, 5.541, 9.638], [7.202, 6.793, 8.873], [2.725, 4.315, 3.406], [10.202, 5.344, 7.537], [2.768, 10.661, 10.827], [9.466, 5.654, 0.897], [5.211, 2.098, 10.783], [6.732, 9.395, 8.041], [0.954, 6.18, 5.639], [3.401, 1.504, 8.605], [4.93, 6.858, 2.286], [3.241, 6.86, 8.654], [5.314, 7.125, 6.471], [2.673, 1.859, 6.135], [4.985, 0.31, 6.678], [7.168, 4.551, 0.041], [5.629, 8.917, 3.586], [10.63, 3.208, 2.172], [5.288, 3.496, 2.796], [9.753, 10.026, 9.317], [7.064, 10.395, 5.453], [4.851, 4.233, 8.981], [9.822, 3.679, 10.178], [10.454, 8.101, 1.752], [3.94, 9.388, 8.562], [10.461, 3.344, 5.16], [3.531, 9.258, 5.711], [9.267, 10.822, 6.755], [7.751, 2.284, 5.983], [9.327, 8.205, 7.055], [1.384, 10.533, 8.597], [1.035, 0.194, 1.653], [2.37, 4.336, 7.822], [1.225, 10.516, 6.087], [7.972, 3.968, 8.419], [7.753, 3.982, 2.794], [3.159, 6.985, 4.149], [10.853, 2.413, 7.509], [8.208, 4.884, 5.686], [7.513, 9.043, 10.778], [7.544, 1.076, 9.236], [6.115, 5.536, 4.064], [5.891, 2.313, 7.758], [9.933, 5.795, 3.793], [3.436, 0.368, 3.984], [4.328, 4.935, 0.846], [10.233, 0.25, 4.316], [1.042, 5.779, 2.081], [2.588, 6.778, 0.379], [4.789, 3.439, 5.459], [10.596, 8.409, 4.784], [9.751, 7.167, 9.753], [5.099, 7.783, 10.4], [2.391, 3.587, 10.463], [1.63, 9.252, 3.303], [3.699, 1.56, 1.829], [6.278, 10.685, 1.351], [9.702, 10.819, 0.93], [7.697, 2.012, 0.915], [8.66, 9.348, 3.073], [5.785, 1.384, 3.873], [1.241, 8.135, 7.227], [1.512, 2.26, 3.9], [1.103, 8.626, 10.539], [8.145, 7.536, 4.748], [3.9, 9.037, 1.345], [0.955, 1.675, 10.219]], "Zr": [[0.588, 4.255, 3.559], [0.509, 10.648, 10.533], [1.77, 8.243, 5.104], [3.987, 3.027, 7.328], [5.932, 8.548, 1.289], [6.117, 5.202, 1.86], [3.052, 5.96, 2.264], [5.131, 10.476, 4.787], [2.837, 10.51, 2.208], [3.589, 2.492, 3.978], [0.657, 3.361, 9.218], [7.005, 0.611, 7.219], [6.756, 3.664, 4.628], [3.177, 1.741, 10.61], [8.632, 5.473, 9.686], [8.364, 8.48, 8.945]]}}, "structure_relaxed_by_dft": {"cubic_cell_side_angstrom": 10.877, "positions_angstrom": {"Hf": [[1.352, 6.132, 7.645], [5.171, 7.178, 4.498], [3.144, 8.61, 10.292], [0.58, 1.54, 5.462], [10.586, 9.959, 2.729], [8.931, 7.241, 2.769], [0.373, 6.793, 0.367], [10.802, 9.722, 7.499], [3.004, 10.709, 7.263], [9.149, 3.486, 6.789], [9.016, 3.629, 1.231], [3.36, 5.245, 9.93], [5.842, 1.708, 1.823], [9.603, 6.448, 5.689], [7.96, 0.085, 0.067], [6.499, 3.017, 9.489], [5.348, 7.855, 8.249], [8.78, 9.517, 5.127]], "O": [[7.279, 6.971, 1.713], [0.987, 5.528, 9.618], [7.189, 6.781, 8.848], [2.729, 4.324, 3.392], [10.16, 5.346, 7.525], [2.759, 10.635, 10.822], [9.462, 5.646, 0.872], [5.206, 2.084, 10.758], [6.702, 9.374, 8.021], [0.962, 6.144, 5.624], [3.397, 1.498, 8.603], [4.93, 6.848, 2.287], [3.225, 6.841, 8.619], [5.31, 7.103, 6.449], [2.641, 1.85, 6.148], [4.959, 0.343, 6.667], [7.171, 4.536, 0.045], [5.617, 8.916, 3.564], [10.622, 3.218, 2.162], [5.283, 3.475, 2.778], [9.719, 10.029, 9.32], [7.032, 10.362, 5.453], [4.844, 4.226, 8.968], [9.794, 3.649, 10.146], [10.441, 8.09, 1.746], [3.936, 9.37, 8.546], [10.442, 3.344, 5.155], [3.514, 9.247, 5.717], [9.226, 10.805, 6.764], [7.747, 2.272, 5.972], [9.299, 8.206, 7.014], [1.394, 10.503, 8.597], [1.042, 0.206, 1.674], [2.362, 4.316, 7.829], [1.208, 10.492, 6.084], [7.953, 3.964, 8.393], [7.749, 3.967, 2.783], [3.173, 6.981, 4.151], [10.828, 2.4, 7.49], [8.191, 4.869, 5.666], [7.498, 9.017, 10.743], [7.527, 1.08, 9.218], [6.103, 5.508, 4.044], [5.887, 2.324, 7.737], [9.907, 5.78, 3.787], [3.407, 0.379, 3.997], [4.32, 4.931, 0.842], [10.2, 0.245, 4.323], [1.035, 5.788, 2.087], [2.578, 6.767, 0.367], [4.779, 3.419, 5.437], [10.562, 8.374, 4.743], [9.74, 7.174, 9.714], [5.079, 7.745, 10.366], [2.376, 3.587, 10.464], [1.634, 9.227, 3.301], [3.702, 1.552, 1.828], [6.277, 10.655, 1.331], [9.686, 10.789, 0.955], [7.695, 2.001, 0.9], [8.631, 9.323, 3.062], [5.778, 1.363, 3.853], [1.207, 8.115, 7.211], [1.507, 2.264, 3.889], [1.095, 8.602, 10.493], [8.105, 7.516, 4.732], [3.89, 9.001, 1.34], [0.952, 1.662, 10.2]], "Zr": [[0.589, 4.262, 3.565], [0.51, 10.621, 10.536], [1.76, 8.218, 5.095], [3.988, 3.007, 7.306], [5.924, 8.529, 1.288], [6.103, 5.185, 1.848], [3.045, 5.973, 2.263], [5.108, 10.46, 4.785], [2.84, 10.478, 2.215], [3.583, 2.497, 3.943], [0.661, 3.344, 9.201], [6.997, 0.621, 7.209], [6.748, 3.643, 4.605], [3.17, 1.742, 10.603], [8.638, 5.465, 9.65], [8.344, 8.468, 8.916]]}}, "run_times": ["melt and quench on the learned potential PET-MAD-S 1.6 (with VASP's single points, to correct its pressure), 4 runs (102 atoms): 6,492 to 8,487 s each on 4 vCPUs (AMD EPYC, Intel Xeon).", "r²SCAN+rVV10 relaxation in VASP, 6 runs (102 atoms): 265 to 737 s each on 16 vCPUs (AMD EPYC, Intel Xeon).", "r²SCAN response to a field in VASP, 4 runs (102 atoms): 1,062 to 2,627 s each on 16 vCPUs (AMD EPYC, Intel Xeon).", "r²SCAN+rVV10 force constants in VASP, 4 runs (102 atoms): 461 to 598 s each on 16 vCPUs (Intel Xeon).", "r²SCAN+rVV10 elastic constants in VASP, 6 runs (102 atoms): 840 to 8,031 s each on 16 vCPUs (AMD EPYC, Intel Xeon).", "HSE06 levels in VASP, 4 runs (102 atoms): 199 to 221 s each on 16 vCPUs (AMD EPYC).", "r²SCAN optical spectrum in VASP, 4 runs (102 atoms): 927 to 1,144 s each on 16 vCPUs (AMD EPYC).", "melt and quench on the learned potential PET-MAD-S 1.6, 2 runs (102 atoms): 3,666 to 9,513 s each on 4 vCPUs (AMD EPYC, Intel Xeon)."]}